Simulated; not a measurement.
{"formula": "PdSe2", "space_group": "R-3m", "property": "one free layer's structure and bands, and the energy to peel it off the crystal", "method": {"name": "r²SCAN+rVV10, with HSE06 for the gap that is marked so", "program": "dft", "known_error": "In our tests its exfoliation energies lay within the wide scatter of measurements for three crystals and 35% under the one measurement for a fourth, the gaps of 11 monolayers were on average a fifth narrower than tunnelling spectra give on a substrate (which itself narrows them), and the ionisation energies of three dichalcogenides were within 0.15 eV of the usual values on a substrate, so that with the narrow gaps their affinities came out 0.4 to 0.6 eV too large, while wide-gap BN's ionisation energy was 1.5 eV too small. Those tests were all without HSE06."}, "notes": ["The layer's values leave out spin–orbit coupling.", "The shortest contact between the crystal's layers is Se–Se.", "The layer was relaxed with about 14 Å of vacuum between its images, keeping its symmetry, and wasn't tested for distortions or unstable vibrations. Its cell is converged to about 0.3% by its stress, with any steps made between relaxations in fixed cells.", "The space group and the ground state are the bulk crystal's, as are the sizes of the errors in the later notes, though their warnings about the method hold for the layer too."], "caution": "Some of these results are doubtful; see the notes after them.", "values": {"exfoliation_energy_meV_per_Å2": 25.7, "exfoliation_energy_meV_per_atom": 102, "layer_band_gap_eV": 0.8, "layer_gap_is_direct": false, "layer_least_direct_gap_eV": 1.21, "layer_valence_top_at": "Γ", "layer_conduction_bottom_at": "a point 0.5 of the way from Γ to M", "layer_band_gap_hse06_eV": 1.08, "layer_ionisation_energy_eV": 5.7, "layer_electron_affinity_eV": 4.9, "layer_magnetic_order": "none", "layer_thickness_between_outermost_nuclei_Å": 2.67, "layer_strain_when_freed_percent": {"least": -1.3, "greatest": -1.2}, "layer_spacing_in_the_crystal_Å": 5.28, "shortest_contact_between_layers_Å": 3.4}, "structure": {"free_layer": {"layer_group_in_its_standard_setting": "p-3m1", "cell": {"a": 3.663, "b": 3.663, "gamma": 120.0}, "columns": ["element", "x", "y", "height_Å"], "atoms": [["Pd", 0.0, 0.0, 0.0], ["Se", 0.3333, 0.6667, -1.334], ["Se", 0.6667, 0.3333, 1.334]], "relaxed_in": "r²SCAN+rVV10"}, "bulk_crystal": {"cell": {"a": 3.71, "c": 31.655}, "sites": [["Pd", "3a", 0, 0, 0], ["Pd", "3b", 0, 0, 0.5], ["Se", "6c", 0, 0, 0.1252], ["Se", "6c", 0, 0, 0.2917]], "relaxed_in": "r²SCAN+rVV10", "starting_structure": "a calculated one from the Alexandria database"}}, "ground_state": {"method": "r²SCAN+rVV10", "program": "dft", "energy_above_hull_meV_per_atom": 19, "magnetic_order": "none"}, "notes_on_the_results": {"notes": ["Where the edges lie is less sure than the gap, since other valleys may come close.", "In HSE06, by the DFT code, at the same positions and without spin–orbit coupling, the layer's gap is 1.08 eV, indirect by 0.52 eV. The crystal's gap in HSE06 is zero.", "The remaining notes are on the crystal's structure and ground state.", "The crystal's relaxation began in space group C2/m with 6 atoms in the primitive cell, and ended within 0.03 Å of the higher symmetry of space group R-3m.", "The crystal lies 19 meV per atom above another structure of this formula, one built by analogy with a form of PtSe₂, in space group P-3m1.", "Another structure of this formula, a measured one (COD 1539273) in space group Pbca, lies 11 meV per atom below the crystal."]}, "run_times": {"this_property": ["r²SCAN+rVV10 single point, 2 runs (6 atoms, 1,575 k-points): 24 to 41 s each on 16 vCPUs (AMD EPYC).", "r²SCAN+rVV10 single point, 3 runs (3 atoms, cell with vacuum): from 6 s (81 k-points) to 14 s (225 k-points) on 4 vCPUs, summing to 33 s.", "r²SCAN+rVV10 relaxation in a fixed cell, 6 runs (3 atoms, 225 k-points, cell with vacuum): from 8 s to 11 s (both of those: 4 steps) on 4 vCPUs, summing to 57 s.", "r²SCAN+rVV10 single point with band energies, 4 runs (3 atoms, 81 k-points, cell with vacuum): from 7 s (bands at 61 k-points) to 9 s (bands at 60 k-points) on 4 vCPUs (AMD EPYC), summing to 32 s.", "HSE06 single point with band energies, 2 runs: 23 s (3 atoms, 144 k-points, bands at 6 k-points) and 30 s (6 atoms, 120 k-points, bands at 8 k-points) on 16 vCPUs (AMD EPYC).", "HSE06 single point, 2 runs: 12 s (3 atoms, 144 k-points) and 17 s (6 atoms, 120 k-points) on 16 vCPUs (AMD EPYC).", "Together these used 47 vCPU-minutes."]}}